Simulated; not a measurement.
{"formula": "SnSe", "space_group": "Pnma", "property": "vacancy", "of": {"defect": "Se vacancy", "charge": 0}, "method": {"name": "r²SCAN+rVV10 supercell, relaxed in a fixed cell", "program": "dft", "known_error": "In 25 pure metals the vacancy's energy was 0.3 eV from the measured one on average and up to 1.1 eV off, and five vacancies other than O's in compounds with a gap were 0.2 to 1.1 eV too low; no alloy or metallic compound was checked, and of magnetic compounds only two oxides, whose O vacancies were 0.3 and 0.9 eV too high."}, "notes": ["It is in a supercell of 64 atoms that repeats every 12.3 Å.", "In the compound the chemical potential of Se is at most its element's, and wherever it is lower, the vacancy costs less by as much.", "Only the neutral defect was calculated, though in a crystal with a gap a charged one may cost less.", "The values leave out spin–orbit coupling."], "caution": "The crystal's structure or ground state is in some doubt; see the notes after the results.", "values": {"formation_energy_with_its_atom_put_in_its_element_eV": 2.47, "the_same_with_no_atom_moved_eV": 2.81, "element_as": "trigonal Se (space group P3_121)", "change_of_net_moment_muB": 0.0}, "structure": {"cell": {"a": 11.528, "b": 4.121, "c": 4.576}, "sites": [["Sn", "4c", 0.1179, 0.25, 0.1161], ["Se", "4c", 0.3536, 0.25, 0.0145]], "relaxed_in": "r²SCAN+rVV10", "starting_structure": "a calculated one from the Materials Project"}, "ground_state": {"method": "r²SCAN+rVV10", "program": "dft", "energy_above_hull_meV_per_atom": 0, "magnetic_order": "none"}, "notes_on_the_results": {"notes": ["Relaxing moves the nearest atoms: 3 Sn by 0.37 Å inwards on average. The only distance that shortens by 0.4 Å or more, to under 3.6 Å, is Sn–Sn, from 4.12 to 3.55 Å.", "The crystal's gap in r²SCAN+rVV10 is 0.87 eV, and the vacancy leaves no level deep in it, and no free electrons or holes. Its filled levels lie in the valence band or near it, so any electrons that it frees have gone there.", "A learned potential (PET-OMat) gave DFT its first guess. It also pushed the atoms around this vacancy to look for other minima, and the lowest that it reached in that way led DFT to a higher form. From the undistorted crystal, DFT reached the same energy. Also relaxed: the same site from a pushed guess, 0.36 eV higher (its largest move is Sn's 1.25 Å, its tightest new contact is Se–Sn at 2.93 Å and its highest filled level lies about 0.3 eV above the valence band).", "The remaining notes are on the crystal's structure and ground state.", "At its size, the gap in r²SCAN+rVV10 is typically 20 to 40% too narrow, by our tests, and can be under half the real one."]}, "run_times": {"this_property": ["The learned potential PET-OMat, relaxations of a supercell with a vacancy (63 atoms, 1 defect position): 44 s on 16 vCPUs (AMD EPYC).", "r²SCAN+rVV10 relaxation in a fixed cell, 4 runs (4 k-points): from 4.6 min (64 atoms, 4 steps) to 15 min (63 atoms, 5 steps) on 16 vCPUs, summing to 39 min.", "r²SCAN+rVV10 single point, 8 runs (63 atoms): from 1.7 min (4 k-points) to 4.7 min (4 k-points, spin-polarised) on 16 vCPUs, summing to 28 min.", "r²SCAN+rVV10 single point, 2 runs (8 atoms): 13 s (32 k-points) and 22 s (128 k-points) on 4 vCPUs (Intel Xeon).", "Together these used 18 vCPU-hours.", "Its runs, timed or not, include those on the perfect crystal, but not any shared ones behind its element's energy."]}}